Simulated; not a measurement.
{"series": "on α-cristobalite SiO₂(101) with 4.9 single silanols per nm²: a precursor of Al binds at O–H and loses H as H₂", "what_changes": "the rest of the precursor", "about": "These values are gathered from the members' own records, and the series may have further members that aren't given here. A pair of members is compared in the methods that have both. The methods disagree on it if two put it in opposite orders, each by more than any stated margin, and it's otherwise too close to tell if one is within that margin. Signs are counted likewise. A percentage is null where the mean size is within the margin. Agreement between methods doesn't show that they're right.", "quantities": [{"quantity": "the barrier from the lowest earlier minimum on the surface to the saddle, in eV", "methods_and_checks": ["Plane-wave PAW DFT on slabs in VASP 6.6.1, with no zero-point terms. A learned potential proposed the structures, r²SCAN+rVV10 converged them, and any other method is a single point on those. This sort of step missed our check against measurements. Against 4 measured apparent activation energies, of silanes with silica's OH and of water with Al–CH₃, with zero-point terms added, r²SCAN+rVV10 was off by 0.27 eV on average (31% of their mean size), and too low in 2. On the same structures the error was 0.26 eV (30%) in HSE06-D3(BJ), 0.28 eV (33%) in rev-vdW-DF2, 0.48 eV (56%) in RPBE. Of 5 differences over 0.3 eV between those cases, r²SCAN+rVV10 had the right sign in 3, and was off by 0.45 eV (55%) on average. One reference was measured in supercritical CO₂, and one is our slope through two measured rates. No barrier of a metal precursor, or on a nitride, was checked. As a rough test of energies, one molecule's ligand exchanges in r²SCAN+rVV10 released this share of a whole cycle's measured heat, which includes the film's condensation: 72% for Al₂O₃. These checks, and any counts of repeated searches, are from calculations in our DFT code, another code. On our DFT code's structures for 81 cases, VASP's barriers and energies differed from that code's by a mean 0.016 eV in r²SCAN+rVV10 (1.4% of their mean size), by 0.009 eV or less in HSE06-D3(BJ) and RPBE (under 1%), and by 0.031 eV in rev-vdW-DF2 (3%). In the 38 quickest of 64 cases that were repeated whole, r²SCAN+rVV10's values differed by a median 0.013 eV (1%). But three of those searches ended with another path or site, and had values up to fourfold, or 1.5 eV, apart. RPBE has no dispersion term, so can put a state that dispersion binds, as it does a large adsorbed molecule, far too high. The methods' agreement is therefore also counted without it. A value “on a cluster” is a hybrid's on the slab, corrected to the named method on a cluster that is cut from it, and so isn't independent of that hybrid's."], "members": [{"member": "AlHMe₂ monomer", "r²SCAN+rVV10": 0.6, "CCSD(T) on a cluster": 0.76, "HSE06-D3(BJ)": 0.69, "rev-vdW-DF2": 0.59, "RPBE": 0.58, "ωB97M-V on a cluster": 0.75}, {"member": "AlH₃(NEtMe₂)", "r²SCAN+rVV10": 0.48, "CCSD(T) on a cluster": 0.57, "HSE06-D3(BJ)": 0.51, "rev-vdW-DF2": 0.49, "RPBE": 0.66, "ωB97M-V on a cluster": 0.54}, {"member": "AlH₃(NMe₃)", "r²SCAN+rVV10": 0.52, "HSE06-D3(BJ)": 0.54, "rev-vdW-DF2": 0.51, "RPBE": 0.75}], "agreement": {"margin": 0.03, "all methods but CCSD(T) on a cluster and RPBE and ωB97M-V on a cluster": {"on_each_member's_sign": {"agree": 3, "disagree": 0}, "on_each_pair's_order": {"agree": 2, "disagree": 0, "too_close_to_tell": 1}}, "all methods": {"on_each_member's_sign": {"agree": 3, "disagree": 0}, "on_each_pair's_order": {"agree": 0, "disagree": 2, "too_close_to_tell": 1}}, "HSE06-D3(BJ) against r²SCAN+rVV10": {"on_each_member's_sign": {"agree": 3, "disagree": 0}, "on_each_pair's_order": {"agree": 2, "disagree": 0, "too_close_to_tell": 1}, "mean_difference": 0.0467, "mean_absolute_difference_as_percent_of_the_mean_size": 8.8, "mean_absolute_difference_in_changes_between_members_as_percent_of_their_mean_size": 58.3}, "rev-vdW-DF2 against r²SCAN+rVV10": {"on_each_member's_sign": {"agree": 3, "disagree": 0}, "on_each_pair's_order": {"agree": 2, "disagree": 0, "too_close_to_tell": 1}, "mean_difference": -0.00333, "mean_absolute_difference_as_percent_of_the_mean_size": 1.9, "mean_absolute_difference_in_changes_between_members_as_percent_of_their_mean_size": 16.7}, "RPBE against r²SCAN+rVV10": {"on_each_member's_sign": {"agree": 3, "disagree": 0}, "on_each_pair's_order": {"agree": 1, "disagree": 2}, "mean_difference": 0.13, "mean_absolute_difference_as_percent_of_the_mean_size": 26.9, "mean_absolute_difference_in_changes_between_members_as_percent_of_their_mean_size": 208.3}, "CCSD(T) on a cluster against r²SCAN+rVV10": {"on_each_member's_sign": {"agree": 2, "disagree": 0}, "on_each_pair's_order": {"agree": 1, "disagree": 0}, "mean_difference": 0.125, "mean_absolute_difference_as_percent_of_the_mean_size": 23.1, "mean_absolute_difference_in_changes_between_members_as_percent_of_their_mean_size": 58.3}, "ωB97M-V on a cluster against r²SCAN+rVV10": {"on_each_member's_sign": {"agree": 2, "disagree": 0}, "on_each_pair's_order": {"agree": 1, "disagree": 0}, "mean_difference": 0.105, "mean_absolute_difference_as_percent_of_the_mean_size": 19.4, "mean_absolute_difference_in_changes_between_members_as_percent_of_their_mean_size": 75.0}}}, {"quantity": "the largest rise on the whole way from the reactants to the products, any desorption included, in eV", "methods_and_checks": ["Plane-wave PAW DFT on slabs in VASP 6.6.1, with no zero-point terms. A learned potential proposed the structures, r²SCAN+rVV10 converged them, and any other method is a single point on those. This sort of step missed our check against measurements. Against 4 measured apparent activation energies, of silanes with silica's OH and of water with Al–CH₃, with zero-point terms added, r²SCAN+rVV10 was off by 0.27 eV on average (31% of their mean size), and too low in 2. On the same structures the error was 0.26 eV (30%) in HSE06-D3(BJ), 0.28 eV (33%) in rev-vdW-DF2, 0.48 eV (56%) in RPBE. Of 5 differences over 0.3 eV between those cases, r²SCAN+rVV10 had the right sign in 3, and was off by 0.45 eV (55%) on average. One reference was measured in supercritical CO₂, and one is our slope through two measured rates. No barrier of a metal precursor, or on a nitride, was checked. As a rough test of energies, one molecule's ligand exchanges in r²SCAN+rVV10 released this share of a whole cycle's measured heat, which includes the film's condensation: 72% for Al₂O₃. These checks, and any counts of repeated searches, are from calculations in our DFT code, another code. On our DFT code's structures for 81 cases, VASP's barriers and energies differed from that code's by a mean 0.016 eV in r²SCAN+rVV10 (1.4% of their mean size), by 0.009 eV or less in HSE06-D3(BJ) and RPBE (under 1%), and by 0.031 eV in rev-vdW-DF2 (3%). In the 38 quickest of 64 cases that were repeated whole, r²SCAN+rVV10's values differed by a median 0.013 eV (1%). But three of those searches ended with another path or site, and had values up to fourfold, or 1.5 eV, apart. RPBE has no dispersion term, so can put a state that dispersion binds, as it does a large adsorbed molecule, far too high. The methods' agreement is therefore also counted without it. A value “on a cluster” is a hybrid's on the slab, corrected to the named method on a cluster that is cut from it, and so isn't independent of that hybrid's."], "members": [{"member": "AlHMe₂ monomer", "r²SCAN+rVV10": 0.6, "CCSD(T) on a cluster": 0.76, "HSE06-D3(BJ)": 0.69, "rev-vdW-DF2": 0.59, "RPBE": 0.58, "ωB97M-V on a cluster": 0.75}, {"member": "AlH₃(NEtMe₂)", "r²SCAN+rVV10": 0.48, "CCSD(T) on a cluster": 0.57, "HSE06-D3(BJ)": 0.51, "rev-vdW-DF2": 0.49, "RPBE": 0.66, "ωB97M-V on a cluster": 0.54}, {"member": "AlH₃(NMe₃)", "r²SCAN+rVV10": 0.52, "HSE06-D3(BJ)": 0.54, "rev-vdW-DF2": 0.51, "RPBE": 0.75}], "agreement": {"margin": 0.03, "all methods but CCSD(T) on a cluster and RPBE and ωB97M-V on a cluster": {"on_each_member's_sign": {"agree": 3, "disagree": 0}, "on_each_pair's_order": {"agree": 2, "disagree": 0, "too_close_to_tell": 1}}, "all methods": {"on_each_member's_sign": {"agree": 3, "disagree": 0}, "on_each_pair's_order": {"agree": 0, "disagree": 2, "too_close_to_tell": 1}}, "HSE06-D3(BJ) against r²SCAN+rVV10": {"on_each_member's_sign": {"agree": 3, "disagree": 0}, "on_each_pair's_order": {"agree": 2, "disagree": 0, "too_close_to_tell": 1}, "mean_difference": 0.0467, "mean_absolute_difference_as_percent_of_the_mean_size": 8.8, "mean_absolute_difference_in_changes_between_members_as_percent_of_their_mean_size": 58.3}, "rev-vdW-DF2 against r²SCAN+rVV10": {"on_each_member's_sign": {"agree": 3, "disagree": 0}, "on_each_pair's_order": {"agree": 2, "disagree": 0, "too_close_to_tell": 1}, "mean_difference": -0.00333, "mean_absolute_difference_as_percent_of_the_mean_size": 1.9, "mean_absolute_difference_in_changes_between_members_as_percent_of_their_mean_size": 16.7}, "RPBE against r²SCAN+rVV10": {"on_each_member's_sign": {"agree": 3, "disagree": 0}, "on_each_pair's_order": {"agree": 1, "disagree": 2}, "mean_difference": 0.13, "mean_absolute_difference_as_percent_of_the_mean_size": 26.9, "mean_absolute_difference_in_changes_between_members_as_percent_of_their_mean_size": 208.3}, "CCSD(T) on a cluster against r²SCAN+rVV10": {"on_each_member's_sign": {"agree": 2, "disagree": 0}, "on_each_pair's_order": {"agree": 1, "disagree": 0}, "mean_difference": 0.125, "mean_absolute_difference_as_percent_of_the_mean_size": 23.1, "mean_absolute_difference_in_changes_between_members_as_percent_of_their_mean_size": 58.3}, "ωB97M-V on a cluster against r²SCAN+rVV10": {"on_each_member's_sign": {"agree": 2, "disagree": 0}, "on_each_pair's_order": {"agree": 1, "disagree": 0}, "mean_difference": 0.105, "mean_absolute_difference_as_percent_of_the_mean_size": 19.4, "mean_absolute_difference_in_changes_between_members_as_percent_of_their_mean_size": 75.0}}}, {"quantity": "the saddle's energy from the gas, in eV", "methods_and_checks": ["Plane-wave PAW DFT on slabs in VASP 6.6.1, with no zero-point terms. A learned potential proposed the structures, r²SCAN+rVV10 converged them, and any other method is a single point on those. This sort of step missed our check against measurements. Against 4 measured apparent activation energies, of silanes with silica's OH and of water with Al–CH₃, with zero-point terms added, r²SCAN+rVV10 was off by 0.27 eV on average (31% of their mean size), and too low in 2. On the same structures the error was 0.26 eV (30%) in HSE06-D3(BJ), 0.28 eV (33%) in rev-vdW-DF2, 0.48 eV (56%) in RPBE. Of 5 differences over 0.3 eV between those cases, r²SCAN+rVV10 had the right sign in 3, and was off by 0.45 eV (55%) on average. One reference was measured in supercritical CO₂, and one is our slope through two measured rates. No barrier of a metal precursor, or on a nitride, was checked. As a rough test of energies, one molecule's ligand exchanges in r²SCAN+rVV10 released this share of a whole cycle's measured heat, which includes the film's condensation: 72% for Al₂O₃. These checks, and any counts of repeated searches, are from calculations in our DFT code, another code. On our DFT code's structures for 81 cases, VASP's barriers and energies differed from that code's by a mean 0.016 eV in r²SCAN+rVV10 (1.4% of their mean size), by 0.009 eV or less in HSE06-D3(BJ) and RPBE (under 1%), and by 0.031 eV in rev-vdW-DF2 (3%). In the 38 quickest of 64 cases that were repeated whole, r²SCAN+rVV10's values differed by a median 0.013 eV (1%). But three of those searches ended with another path or site, and had values up to fourfold, or 1.5 eV, apart. RPBE has no dispersion term, so can put a state that dispersion binds, as it does a large adsorbed molecule, far too high. The methods' agreement is therefore also counted without it. A value “on a cluster” is a hybrid's on the slab, corrected to the named method on a cluster that is cut from it, and so isn't independent of that hybrid's."], "members": [{"member": "AlHMe₂ monomer", "r²SCAN+rVV10": -0.76, "CCSD(T) on a cluster": -0.58, "HSE06-D3(BJ)": -0.68, "rev-vdW-DF2": -0.6, "RPBE": -0.02, "ωB97M-V on a cluster": -0.59}, {"member": "AlH₃(NEtMe₂)", "r²SCAN+rVV10": -0.41, "CCSD(T) on a cluster": -0.34, "HSE06-D3(BJ)": -0.45, "rev-vdW-DF2": -0.36, "RPBE": 0.53, "ωB97M-V on a cluster": -0.38}, {"member": "AlH₃(NMe₃)", "r²SCAN+rVV10": -0.37, "CCSD(T) on a cluster": -0.31, "HSE06-D3(BJ)": -0.4, "rev-vdW-DF2": -0.33, "RPBE": 0.56, "ωB97M-V on a cluster": -0.36}], "agreement": {"margin": 0.03, "all methods but CCSD(T) on a cluster and RPBE and ωB97M-V on a cluster": {"on_each_member's_sign": {"agree": 3, "disagree": 0}, "on_each_pair's_order": {"agree": 2, "disagree": 0, "too_close_to_tell": 1}}, "all methods": {"on_each_member's_sign": {"agree": 0, "disagree": 2, "too_close_to_tell": 1}, "on_each_pair's_order": {"agree": 2, "disagree": 0, "too_close_to_tell": 1}}, "HSE06-D3(BJ) against r²SCAN+rVV10": {"on_each_member's_sign": {"agree": 3, "disagree": 0}, "on_each_pair's_order": {"agree": 3, "disagree": 0}, "mean_difference": 0.00333, "mean_absolute_difference_as_percent_of_the_mean_size": 9.7, "mean_absolute_difference_in_changes_between_members_as_percent_of_their_mean_size": 30.8}, "rev-vdW-DF2 against r²SCAN+rVV10": {"on_each_member's_sign": {"agree": 3, "disagree": 0}, "on_each_pair's_order": {"agree": 2, "disagree": 0, "too_close_to_tell": 1}, "mean_difference": 0.0833, "mean_absolute_difference_as_percent_of_the_mean_size": 16.2, "mean_absolute_difference_in_changes_between_members_as_percent_of_their_mean_size": 30.8}, "CCSD(T) on a cluster against r²SCAN+rVV10": {"on_each_member's_sign": {"agree": 3, "disagree": 0}, "on_each_pair's_order": {"agree": 2, "disagree": 0, "too_close_to_tell": 1}, "mean_difference": 0.103, "mean_absolute_difference_as_percent_of_the_mean_size": 20.1, "mean_absolute_difference_in_changes_between_members_as_percent_of_their_mean_size": 30.8}, "RPBE against r²SCAN+rVV10": {"on_each_member's_sign": {"agree": 0, "disagree": 2, "too_close_to_tell": 1}, "on_each_pair's_order": {"agree": 2, "disagree": 0, "too_close_to_tell": 1}, "mean_difference": 0.87, "mean_absolute_difference_as_percent_of_the_mean_size": 169.5, "mean_absolute_difference_in_changes_between_members_as_percent_of_their_mean_size": 51.3}, "ωB97M-V on a cluster against r²SCAN+rVV10": {"on_each_member's_sign": {"agree": 3, "disagree": 0}, "on_each_pair's_order": {"agree": 2, "disagree": 0, "too_close_to_tell": 1}, "mean_difference": 0.07, "mean_absolute_difference_as_percent_of_the_mean_size": 13.6, "mean_absolute_difference_in_changes_between_members_as_percent_of_their_mean_size": 41.0}}}, {"quantity": "the adsorption energy, in eV", "methods_and_checks": ["Plane-wave PAW DFT on slabs in VASP 6.6.1, with no zero-point terms. A learned potential proposed the structures, r²SCAN+rVV10 converged them, and any other method is a single point on those. This sort of step missed our check against measurements. Against 4 measured apparent activation energies, of silanes with silica's OH and of water with Al–CH₃, with zero-point terms added, r²SCAN+rVV10 was off by 0.27 eV on average (31% of their mean size), and too low in 2. On the same structures the error was 0.26 eV (30%) in HSE06-D3(BJ), 0.28 eV (33%) in rev-vdW-DF2, 0.48 eV (56%) in RPBE. Of 5 differences over 0.3 eV between those cases, r²SCAN+rVV10 had the right sign in 3, and was off by 0.45 eV (55%) on average. One reference was measured in supercritical CO₂, and one is our slope through two measured rates. No barrier of a metal precursor, or on a nitride, was checked. As a rough test of energies, one molecule's ligand exchanges in r²SCAN+rVV10 released this share of a whole cycle's measured heat, which includes the film's condensation: 72% for Al₂O₃. These checks, and any counts of repeated searches, are from calculations in our DFT code, another code. On our DFT code's structures for 81 cases, VASP's barriers and energies differed from that code's by a mean 0.016 eV in r²SCAN+rVV10 (1.4% of their mean size), by 0.009 eV or less in HSE06-D3(BJ) and RPBE (under 1%), and by 0.031 eV in rev-vdW-DF2 (3%). In the 38 quickest of 64 cases that were repeated whole, r²SCAN+rVV10's values differed by a median 0.013 eV (1%). But three of those searches ended with another path or site, and had values up to fourfold, or 1.5 eV, apart. RPBE has no dispersion term, so can put a state that dispersion binds, as it does a large adsorbed molecule, far too high. The methods' agreement is therefore also counted without it. A value “on a cluster” is a hybrid's on the slab, corrected to the named method on a cluster that is cut from it, and so isn't independent of that hybrid's."], "members": [{"member": "AlHMe₂ monomer", "r²SCAN+rVV10": -1.36, "CCSD(T) on a cluster": -1.34, "HSE06-D3(BJ)": -1.37, "rev-vdW-DF2": -1.19, "RPBE": -0.6, "ωB97M-V on a cluster": -1.34}, {"member": "AlH₃(NEtMe₂)", "r²SCAN+rVV10": -0.89, "CCSD(T) on a cluster": -0.91, "HSE06-D3(BJ)": -0.96, "rev-vdW-DF2": -0.84, "RPBE": -0.13, "ωB97M-V on a cluster": -0.91}, {"member": "AlH₃(NMe₃)", "r²SCAN+rVV10": -0.88, "HSE06-D3(BJ)": -0.94, "rev-vdW-DF2": -0.84, "RPBE": -0.19}], "agreement": {"margin": 0.03, "all methods but CCSD(T) on a cluster and RPBE and ωB97M-V on a cluster": {"on_each_member's_sign": {"agree": 3, "disagree": 0}, "on_each_pair's_order": {"agree": 2, "disagree": 0, "too_close_to_tell": 1}}, "all methods": {"on_each_member's_sign": {"agree": 3, "disagree": 0}, "on_each_pair's_order": {"agree": 2, "disagree": 0, "too_close_to_tell": 1}}, "HSE06-D3(BJ) against r²SCAN+rVV10": {"on_each_member's_sign": {"agree": 3, "disagree": 0}, "on_each_pair's_order": {"agree": 2, "disagree": 0, "too_close_to_tell": 1}, "mean_difference": -0.0467, "mean_absolute_difference_as_percent_of_the_mean_size": 4.5, "mean_absolute_difference_in_changes_between_members_as_percent_of_their_mean_size": 12.5}, "rev-vdW-DF2 against r²SCAN+rVV10": {"on_each_member's_sign": {"agree": 3, "disagree": 0}, "on_each_pair's_order": {"agree": 2, "disagree": 0, "too_close_to_tell": 1}, "mean_difference": 0.0867, "mean_absolute_difference_as_percent_of_the_mean_size": 8.3, "mean_absolute_difference_in_changes_between_members_as_percent_of_their_mean_size": 27.1}, "RPBE against r²SCAN+rVV10": {"on_each_member's_sign": {"agree": 3, "disagree": 0}, "on_each_pair's_order": {"agree": 2, "disagree": 0, "too_close_to_tell": 1}, "mean_difference": 0.737, "mean_absolute_difference_as_percent_of_the_mean_size": 70.6, "mean_absolute_difference_in_changes_between_members_as_percent_of_their_mean_size": 14.6}, "CCSD(T) on a cluster against r²SCAN+rVV10": {"on_each_member's_sign": {"agree": 2, "disagree": 0}, "on_each_pair's_order": {"agree": 1, "disagree": 0}, "mean_difference": 0.0, "mean_absolute_difference_as_percent_of_the_mean_size": 1.8, "mean_absolute_difference_in_changes_between_members_as_percent_of_their_mean_size": 8.5}, "ωB97M-V on a cluster against r²SCAN+rVV10": {"on_each_member's_sign": {"agree": 2, "disagree": 0}, "on_each_pair's_order": {"agree": 1, "disagree": 0}, "mean_difference": 0.0, "mean_absolute_difference_as_percent_of_the_mean_size": 1.8, "mean_absolute_difference_in_changes_between_members_as_percent_of_their_mean_size": 8.5}}}, {"quantity": "the reaction energy, in eV", "methods_and_checks": ["Plane-wave PAW DFT on slabs in VASP 6.6.1, with no zero-point terms. A learned potential proposed the structures, r²SCAN+rVV10 converged them, and any other method is a single point on those. This sort of step missed our check against measurements. Against 4 measured apparent activation energies, of silanes with silica's OH and of water with Al–CH₃, with zero-point terms added, r²SCAN+rVV10 was off by 0.27 eV on average (31% of their mean size), and too low in 2. On the same structures the error was 0.26 eV (30%) in HSE06-D3(BJ), 0.28 eV (33%) in rev-vdW-DF2, 0.48 eV (56%) in RPBE. Of 5 differences over 0.3 eV between those cases, r²SCAN+rVV10 had the right sign in 3, and was off by 0.45 eV (55%) on average. One reference was measured in supercritical CO₂, and one is our slope through two measured rates. No barrier of a metal precursor, or on a nitride, was checked. As a rough test of energies, one molecule's ligand exchanges in r²SCAN+rVV10 released this share of a whole cycle's measured heat, which includes the film's condensation: 72% for Al₂O₃. These checks, and any counts of repeated searches, are from calculations in our DFT code, another code. On our DFT code's structures for 81 cases, VASP's barriers and energies differed from that code's by a mean 0.016 eV in r²SCAN+rVV10 (1.4% of their mean size), by 0.009 eV or less in HSE06-D3(BJ) and RPBE (under 1%), and by 0.031 eV in rev-vdW-DF2 (3%). In the 38 quickest of 64 cases that were repeated whole, r²SCAN+rVV10's values differed by a median 0.013 eV (1%). But three of those searches ended with another path or site, and had values up to fourfold, or 1.5 eV, apart. RPBE has no dispersion term, so can put a state that dispersion binds, as it does a large adsorbed molecule, far too high. The methods' agreement is therefore also counted without it. A value “on a cluster” is a hybrid's on the slab, corrected to the named method on a cluster that is cut from it, and so isn't independent of that hybrid's."], "members": [{"member": "AlHMe₂ monomer", "r²SCAN+rVV10": -2.54, "HSE06-D3(BJ)": -2.37, "rev-vdW-DF2": -2.33, "RPBE": -1.64}, {"member": "AlH₃(NEtMe₂)", "r²SCAN+rVV10": -2.2, "CCSD(T) on a cluster": -2.26, "HSE06-D3(BJ)": -2.16, "rev-vdW-DF2": -2.11, "RPBE": -1.33, "ωB97M-V on a cluster": -2.22}, {"member": "AlH₃(NMe₃)", "r²SCAN+rVV10": -2.16, "HSE06-D3(BJ)": -2.11, "rev-vdW-DF2": -2.07, "RPBE": -1.41}], "agreement": {"margin": 0.03, "all methods but RPBE and CCSD(T) on a cluster and ωB97M-V on a cluster": {"on_each_member's_sign": {"agree": 3, "disagree": 0}, "on_each_pair's_order": {"agree": 3, "disagree": 0}}, "all methods": {"on_each_member's_sign": {"agree": 3, "disagree": 0}, "on_each_pair's_order": {"agree": 2, "disagree": 1}}, "HSE06-D3(BJ) against r²SCAN+rVV10": {"on_each_member's_sign": {"agree": 3, "disagree": 0}, "on_each_pair's_order": {"agree": 3, "disagree": 0}, "mean_difference": 0.0867, "mean_absolute_difference_as_percent_of_the_mean_size": 3.8, "mean_absolute_difference_in_changes_between_members_as_percent_of_their_mean_size": 34.2}, "rev-vdW-DF2 against r²SCAN+rVV10": {"on_each_member's_sign": {"agree": 3, "disagree": 0}, "on_each_pair's_order": {"agree": 3, "disagree": 0}, "mean_difference": 0.13, "mean_absolute_difference_as_percent_of_the_mean_size": 5.7, "mean_absolute_difference_in_changes_between_members_as_percent_of_their_mean_size": 31.6}, "RPBE against r²SCAN+rVV10": {"on_each_member's_sign": {"agree": 3, "disagree": 0}, "on_each_pair's_order": {"agree": 2, "disagree": 1}, "mean_difference": 0.84, "mean_absolute_difference_as_percent_of_the_mean_size": 36.5, "mean_absolute_difference_in_changes_between_members_as_percent_of_their_mean_size": 39.5}}}]}